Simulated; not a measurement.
{"formula": "Ba6Bi2SbAt3", "space_group": "C2/m", "property": "relaxed structure and formation energy", "method": {"name": "r²SCAN+rVV10", "program": "dft", "known_error": "On compounds with a large volume per atom in our tests, it missed measured formation enthalpies by 0.06 eV per atom and volumes by 1.7% on average."}, "notes": ["A learned potential took the relaxation's first steps, and DFT finished it. No distortion of lower symmetry was looked for, except any that an order of spins or orbitals brings, so the crystal may be unstable against one.", "The values with spin–orbit coupling rest on a further run, with no atom moved. All the others leave it out. In our tests on four compounds of Pb, formation energies lay 0.12 eV per atom below measured enthalpies on average without the coupling, and 0.03 below with it.", "The hull is built from a list of measured and predicted phases of these elements, in the same method. Most of those were relaxed by a learned potential and then loosely by DFT, which in a few left the potential's cell as it was.", "A label such as Ba1 counts that element's sites, in the structure's order.", "Our list of phases has no other structure of this formula, so none was compared.", "Nearly all the compounds of At from which the hull is built are copies of like elements' compounds, so a missing competing phase is likelier than usual.", "Spin–orbit coupling, left out unless a result names it, is strong in At. In our r²SCAN tests it raised four astatides' formation energies by 0.2 eV per At atom, lowered KAtF₄'s by as much, and narrowed the astatides' gaps by up to 0.9 eV.", "Astatine has no stable isotope, so this crystal is radioactive.", "Its two gaps alone don't show whether spin–orbit coupling has inverted the bands.", "Without spin–orbit coupling, the gap in r²SCAN+rVV10 of a compound of Pb, Bi or Po can be far wider than the real one, as it is in PbTe and Bi₂Te₃.", "With spin–orbit coupling a gap in r²SCAN+rVV10 is usually too narrow, unless the bands are inverted, so it needn't be nearer the real one than the gap without."], "structure": {"cell": {"a": 8.851, "b": 15.329, "c": 8.856, "beta": 109.45}, "sites": [["Ba", "4i", 0.2585, 0, 0.7844], ["Ba", "8j", 0.237, 0.1652, 0.2156], ["Bi", "4g", 0, 0.3334, 0], ["Sb", "2a", 0, 0, 0], ["At", "2d", 0, 0.5, 0.5], ["At", "4h", 0, 0.1672, 0.5]], "relaxed_in": "r²SCAN+rVV10", "before_relaxation": {"source": "a guess, made by putting other elements into another crystal's structure, with its cell estimated from like compounds, by learned potentials and a fit to DFT's volumes", "space_group": "C2/m", "cell": {"a": 8.926, "b": 15.467, "c": 8.889, "beta": 109.5}, "sites": [["Ba", "4i", 0.2605, 0, 0.7893], ["Ba", "8j", 0.2354, 0.1652, 0.2114], ["Bi", "4g", 0, 0.3332, 0], ["Sb", "2a", 0, 0, 0], ["At", "2d", 0, 0.5, 0.5], ["At", "4h", 0, 0.1684, 0.5]]}}, "values": {"formation_energy_eV_per_atom": -1.519, "energy_above_hull_meV_per_atom": 0, "band_gap_eV": 1.19, "gap_is_direct": false, "least_direct_gap_eV": 1.24, "density_g_per_cm3": 5.84, "volume_Å3_per_atom": 47.21, "magnetic_order": "none", "formation_energy_with_spin_orbit_eV_per_atom": -1.459, "band_gap_with_spin_orbit_eV": 0.77, "least_direct_gap_with_spin_orbit_eV": 0.94, "dimensions_of_bonding": 3, "is_polar": false, "nearest_neighbours_Å": {"Ba–Sb": 3.43, "Ba–Bi": 3.47, "Ba–At": 3.78}, "neighbours": {"Ba1": "1 Sb at 3.43 Å, 2 Bi at 3.47 Å and 3 At (2 at 3.78 and 1 at 3.81 Å)", "Ba2": "1 Sb at 3.43 Å, 2 Bi at 3.47 Å and 3 At (2 at 3.78 and 1 at 3.80 Å)", "Bi": "6 Ba at 3.47 Å [octahedron, angles 84 to 95°]", "Sb": "6 Ba at 3.43 Å [octahedron, angles 85 to 95°]", "At1": "6 Ba (4 at 3.78 and 2 at 3.81 Å) [AtBa₆ octahedron, angles 84 to 96°]", "At2": "6 Ba (4 at 3.78 and 2 at 3.80 Å) [AtBa₆ octahedron, angles 84 to 95°]"}, "lowest_mixture_of_other_formulas": [{"formula": "Ba2BiAt", "space_group": "R-3m", "share_of_atoms": 0.667, "formation_energy_eV_per_atom": -1.49, "structure_is_by_analogy": true}, {"formula": "Ba2SbAt", "space_group": "R-3m", "share_of_atoms": 0.333, "formation_energy_eV_per_atom": -1.576, "structure_is_by_analogy": true}], "energy_above_that_mixture_meV_per_atom": 0}, "notes_on_the_results": {"notes": ["The formation energy is relative to bcc Ba, rhombohedral Bi, rhombohedral Sb and solid At₂ (a calculated form, as the solid has never been made).", "The relaxed crystal is itself among the listed phases, one built by analogy with a form of Ba₆Bi₂SbI₃.", "No moments survive from a start with parallel spins.", "The band gap is indirect, from Γ to the zone-boundary point k = (0.5, 0.5, −0.5). The least direct gap lies at the zone-boundary point k = (0.5, 0.5, −0.5). Here k is in the reciprocal axes of the conventional cell."]}, "run_times": {"relaxation_and_ground_state": ["The learned potential PET-MAD, first guess at the structure, which DFT may not use (12 atoms): 5 s on 4 vCPUs (AMD EPYC).", "r²SCAN+rVV10 single point (12 atoms, 3×3×3 k-mesh, spin-polarised): 23 s on 16 vCPUs (AMD EPYC).", "r²SCAN+rVV10 single point (12 atoms, 16 k-points): 45 s on 4 vCPUs (Intel Xeon).", "r²SCAN+rVV10 relaxation, 2 runs (12 atoms): 60 s (84 k-points, 2 steps) and 2.0 min (3×3×3 k-mesh, 14 steps) on 16 vCPUs (Intel Xeon).", "r²SCAN+rVV10 single point with band energies, 5 runs (12 atoms, 3×3×3 k-mesh): from 12 s (bands at 15 k-points) to 26 s (bands at 52 k-points) on 16 vCPUs, summing to 90 s.", "r²SCAN+rVV10+SOC single point with band energies, 2 runs (12 atoms, 16 k-points): 1.9 min (bands at 11 k-points) and 18 min (with a search for the band edges over many further k-points) on 16 vCPUs (Intel Xeon).", "Together these used 6.5 vCPU-hours."]}}